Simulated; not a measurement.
{"formula": "La8Bi5As", "space_group": "I-4", "property": "orbital make-up of the electronic states", "method": {"name": "r²SCAN+rVV10, with Löwdin's projections of the states", "program": "our DFT code", "known_error": "In our tests on 61 crystals, our DFT code and VASP agreed within 0.05 eV on a centre and 1 point on a share nine times in ten, but another choice of orbitals often changes a share by 10 to 60% of itself, and typically moves a centre by 0.1 eV, or by 0.3 for an early metal's d and 0.7 for a metal's p."}, "notes": ["Our DFT code projects the states on free atoms' orbitals, made orthogonal by Löwdin's method, and our own script averages over energy, so counts and shares are approximate.", "A shell's centre is the mean energy of the middle 80% of its filled states, over all its element's atoms, and its marks are the means around their 10% and 90% points. Its count includes its share of the bonds, so a formally empty shell has one too.", "Energies are from the Fermi level, and states are counted down to −12 eV, or −17 for La 5d, Bi 6s, Bi 6p, As 4s and As 4p. A shell may have gaps between its marks, so its centre is a mean and needn't be a level. Weight in a distant band can pull a mark far out, and the centre too.", "Densities of states are of both spins, and are converged to about 5%, except beside narrow peaks and in dips. Those at the Fermi level are averaged over about 0.1 eV, so beside a steep edge they take in its tail.", "The rest of the states lies in shells that aren't named, such as most elements' outer s, or in no orbital, as between the atoms. Most metals' empty p shells aren't projected on, so their neighbours' counts and shares take in part of that weight.", "The d shell of La is wide enough to take in part of the neighbours' states, so its weight in the filled states and at the Fermi level can be too high.", "The f shell of La is empty in the free atom, so its count is mixed in from other states, and its weight in the filled states and at the Fermi level depends much on the projection.", "These states are calculated without spin–orbit coupling, which would split Bi 6p."], "caution": "The crystal's structure or ground state is in some doubt; see the notes after the results.", "structure": {"cell": {"a": 9.713, "c": 9.812}, "sites": [["La", "8g", 0.0694, 0.3226, 0.949], ["La", "8g", 0.0717, 0.1976, 0.2988], ["Bi", "2a", 0, 0, 0], ["Bi", "8g", 0.1186, 0.2456, 0.6261], ["As", "2c", 0, 0.5, 0.25]], "relaxed_in": "r²SCAN+rVV10", "starting_structure": "a calculated one from the Alexandria database"}, "values": {"filled_shells": {"La 5d": {"electrons_per_atom": 2.1, "centre_eV": -2.05, "lower_mark_eV": null, "upper_mark_eV": -0.2}, "La 4f": {"electrons_per_atom": 0.1, "centre_eV": -1.66, "lower_mark_eV": -4.0, "upper_mark_eV": -0.2}, "Bi 6s": {"electrons_per_atom": 1.6, "centre_eV": -10.92, "lower_mark_eV": -11.1, "upper_mark_eV": -10.7}, "Bi 6p": {"electrons_per_atom": 3.6, "centre_eV": -2.49, "lower_mark_eV": -3.6, "upper_mark_eV": -1.6}, "As 4s": {"electrons_per_atom": 1.5, "centre_eV": -10.62, "lower_mark_eV": -10.8, "upper_mark_eV": -10.6}, "As 4p": {"electrons_per_atom": 3.7, "centre_eV": -2.78, "lower_mark_eV": -3.6, "upper_mark_eV": -2.0}}, "states_at_the_fermi_level_per_eV_per_atom": 0.91, "mean_states_per_eV_per_atom_in_ranges_from_the_fermi_level": {"−1.5 to 0 eV": 0.33, "−0.3 to 0 eV": 0.74, "0 to 0.3 eV": 0.88, "0 to 1.5 eV": 1.41}, "shares_at_the_fermi_level_percent": {"La 5d": 83, "La 4f": 7, "Bi 6p": 4, "As 4p": 1, "the rest": 5}, "states_at_the_fermi_level_per_eV_per_atom_of_its_element": {"La 5d": 1.31, "La 4f": 0.1, "Bi 6s": 0.008, "Bi 6p": 0.11, "As 4s": 0.008, "As 4p": 0.095}}, "ground_state": {"method": "r²SCAN+rVV10", "program": "our DFT code", "energy_above_hull_meV_per_atom": 35, "magnetic_order": "ferromagnetic"}, "notes_on_the_results": {"notes": ["Part of La 5d lies far down, among the s bands, which pull its lower mark down to −6.4 eV, so that isn't given as a value.", "Within 1.5 eV of the Fermi level the density of states, per eV and atom and averaged over about 0.1 eV, is highest (4.45) at the upper end of that range. Within 1.5 eV of the Fermi level it is lowest (0.005) at −0.95 eV.", "The remaining notes are on the crystal's structure and ground state.", "DFT often gives a metal weak moments that the real one lacks, so this one's may not be real."]}, "run_times": {"this_property": ["Our DFT code, r²SCAN+rVV10 single point with density of states, 2 runs (14 atoms, 5×5×5 k-mesh, 10×10×10 k-mesh for the density of states, spin-polarised): 3.4 to 5.5 min each on 16 vCPUs (AMD EPYC)."]}}